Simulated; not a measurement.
{"formula": "RbCeCoO4", "space_group": "P2_1/m", "property": "effective masses", "method": {"name": "r²SCAN+U without spin–orbit coupling or phonons, as the bare bands' conductivity masses, averaged over each edge's carriers at 300 K", "program": "The DFT code and BoltzTraP2 26.3.1"}, "notes": ["A carrier's mass is the harmonic mean over directions.", "The distance to the next band is the least at one k-point, among the states within 0.1 eV of the edge.", "The masses are averaged over magnetic domains.", "The moments are held in their order, which a real crystal may have lost at 300 K. Another order, even of nearly the same energy, can halve or double a heavy mass.", "Values are capped at 50 mₑ. A heavier mass is only rough, and the interpolation's noise can make it far too light.", "These masses can depend strongly on the U, and with the same U two codes differed by a quarter in one of our tests. Real carriers in such a crystal may hop as small polarons, which are left out.", "The remaining notes are on the crystal's structure and ground state.", "In our tests on oxides, the gap in r²SCAN with a U missed measured ones by 0.5 eV on average, and was about as often too wide as too narrow.", "r²SCAN+U can choose the wrong magnetic order, or give one to a crystal that really has none."], "caution": "Some of these results are doubtful; see the notes after them.", "structure": {"cell": {"a": 5.619, "b": 5.739, "c": 7.55, "beta": 103.87}, "sites": [["Rb", "2e", 0.1472, 0.25, 0.098], ["Ce", "2e", 0.8018, 0.25, 0.5285], ["Co", "2e", 0.3691, 0.25, 0.7023], ["O", "2e", 0.41, 0.25, 0.455], ["O", "2e", 0.6878, 0.25, 0.8033], ["O", "4f", 0.135, 0.013, 0.682]], "relaxed_in": "r²SCAN+U (U = 1 eV on Ce and 2.3 eV on Co)", "starting_structure": "a calculated one from the Alexandria database"}, "values": {"electron_mass_mₑ": "over 50", "electron_masses_by_direction_mₑ": {"along a": "over 50", "along b": "over 50", "normal to the ab plane": "over 50"}, "electron_density_of_states_mass_mₑ": 28, "effective_density_of_conduction_states_at_300_K_per_cm3": 3.8e+21, "distance_to_the_next_conduction_band_of_its_spin_eV": 0.02, "hole_mass_mₑ": 12, "hole_masses_by_direction_mₑ": {"along a": 4.9, "along b": 23, "normal to the ab plane": "over 50"}, "hole_density_of_states_mass_mₑ": 12, "effective_density_of_valence_states_at_300_K_per_cm3": 1.1e+21, "distance_to_the_next_valence_band_of_its_spin_eV": 0.0}, "ground_state": {"method": "r²SCAN+U", "program": "dft", "energy_above_hull_meV_per_atom": 134, "magnetic_order": "antiferromagnetic"}, "notes_on_the_results": {"notes": ["Electrons: 110 mₑ along a, 490 along b and 980 normal to the ab plane, with a harmonic mean of 250. Their density-of-states mass, with all bands and valleys, is 28.4 mₑ. At the edge's own wavevector, the next band of its spin lies 0.03 eV higher. Among the states within 0.1 eV of the edge, that vertical distance falls to about 0.02 eV.", "Holes: 4.92 mₑ along a, 23.1 along b and 150 normal to the ab plane, with a harmonic mean of 11.8. Their density-of-states mass, with all bands and valleys, is 12.3 mₑ. At the edge's own wavevector, the next band of its spin lies 0.04 eV lower. Among the states within 0.1 eV of the edge, that vertical distance falls to zero.", "The gap of these bands, 1.88 eV, is well under HSE06's, 3.16, but HSE06 can overstate the gaps of such compounds, so either may be the nearer.", "The conduction band may be cerium's 4f, which r²SCAN misplaces.", "The magnetic cell is twice as large as the crystal's primitive cell. That folds the bands, so the next band can be the same one, brought from another wavevector."], "on_the_method": {"known_error": "We have no test on magnets or on bands as narrow as its electrons' and holes', whose masses depend strongly on the functional and the U, and whose real carriers often hop as small polarons."}}, "run_times": {"this_property": ["r²SCAN+U single point with band energies, 8 runs (28 atoms, 80 k-points, spin-polarised): from 56 s (bands at 14 k-points) to 7.0 min (bands at 160 k-points) on 16 vCPUs (Intel Xeon), summing to 36 min.", "BoltzTraP2, band interpolation and Boltzmann transport (28 atoms, 60 bands, 334 irreducible k-points): 17 s on 4 vCPUs (Intel Xeon).", "Together these used 9.7 vCPU-hours."]}}